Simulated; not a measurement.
{"material": "amorphous La₀.₇Nb₀.₃O₁.₈ on GaN", "family": "amorphous insulators on GaN and silicon carbide", "design": {"channel": "GaN", "host": "La", "guest": "Nb", "share": 0.3, "nitrogen": 0}, "what": "one cell of amorphous La₀.₇Nb₀.₃O₁.₈", "formula": "La24Nb10O61", "method": "Quenched from the melt with the learned potential PET-MAD, which also gave the vibrations, and relaxed with its cell in r²SCAN (our DFT code). The gap with vibrations is from one snapshot, so its difference from the gap at rest is noisy. A gap is at Γ. It passes over one filled level for every 20 anions, and up to as many empty ones that are spread over fewer than ten atoms. The optical permittivity is from r²SCAN in VASP.", "check_against_measurements": {"summary": "Barriers for holes were compared with 18 photoemission values from three groups, mostly of simple oxides on GaN. A change of insulator within one group's values was 0.63 eV off, against 1.03 eV for predicting no change, but among the metal oxides alone it was hardly better than predicting no change. Barriers for electrons failed the same check (1.6 eV off, no better than no change), and oxynitrides, the interface's own dipole and the other properties are unchecked.", "properties": {"barrier for holes": {"bar": "missed, with an error in a change of 0.63 eV, where 0.5 was allowed and predicting no change gives 1.03", "least_change_taken_as_resolved": "0.65 eV"}}, "failed": {"barrier for electrons": "an error in a change of 1.63 eV, against a bar of 0.50 and 1.60 for predicting no change"}}, "known_limit": "Against 12 measured cases on GaN and SiC, ten of this method's conduction edges were within about 0.8 eV, as often high as low. MgO's was about 3 eV too low, and that of an oxide of Al and Ti 1.5 eV too high. So a change in the barrier for electrons between insulators was no better than predicting none.", "caveats": ["By our own rule, a cell is partly crystallised if its cations' strongest Bragg peak is over half a perfect crystal's. Glassy ones have 0.15 to 0.4 of it, and some lie between.", "The hybrid's gaps of these glasses can miss those of real films by about 2 eV either way. Silica's is 9.9 eV against a measured 8.9 (Afanas'ev and Stesmans, 2000), and MgO's barriers on GaN are 2.3 eV for holes and 0.1 for electrons, against a measured 1.2 and 2.8 (Supardan and colleagues, 2019)."], "quench_ps": 13.8, "partly_crystallised": false, "density_g_cm3": 5.604, "optical_permittivity_zz": 4.197, "gap_ev": {"r2scan": 3.884, "hse06": 4.928, "dielectric_dependent_pbe0": 5.589, "dielectric_dependent_pbe0_with_vibrations": 5.256}, "cations": {"La": {"anions_around": 7.083, "median_bond_angstrom": 2.493}, "Nb": {"anions_around": 5.1, "median_bond_angstrom": 1.928}}, "largest_force_left_ev_angstrom": 0.046, "structure_from_learned_potential": {"lattice_angstrom": [[11.567, 0.0, 0.0], [0.0, 11.567, 0.0], [0.0, 0.0, 11.567]], "sites_fractional": [["La", 0.5971, 0.4634, 0.8169], ["O", 0.4669, 0.0408, 0.3283], ["La", 0.0788, 0.1668, 0.4717], ["La", 0.0857, 0.7109, 0.7654], ["O", 0.4969, 0.82, 0.8865], ["La", 0.2704, 0.9138, 0.5902], ["La", 0.1386, 0.6136, 0.439], ["O", 0.8435, 0.2891, 0.4925], ["O", 0.7299, 0.9767, 0.5712], ["O", 0.4501, 0.324, 0.771], ["O", 0.299, 0.1238, 0.5239], ["O", 0.7491, 0.9247, 0.8929], ["O", 0.0562, 0.4204, 0.4459], ["La", 0.0933, 0.7546, 0.109], ["O", 0.4184, 0.2122, 0.2024], ["La", 0.469, 0.1585, 0.6509], ["O", 0.0318, 0.9467, 0.1309], ["La", 0.8726, 0.0208, 0.2319], ["O", 0.5641, 0.0838, 0.8049], ["O", 0.8918, 0.6328, 0.5961], ["O", 0.6712, 0.0104, 0.2666], ["Nb", 0.5712, 0.1286, 0.211], ["O", 0.2987, 0.778, 0.7678], ["Nb", 0.1851, 0.434, 0.0429], ["La", 0.4606, 0.6385, 0.1481], ["O", 0.3052, 0.5076, 0.4732], ["O", 0.6829, 0.4805, 0.6104], ["Nb", 0.734, 0.6341, 0.6228], ["O", 0.3113, 0.6829, 0.9936], ["O", 0.2409, 0.0166, 0.3246], ["O", 0.2285, 0.3417, 0.8848], ["Nb", 0.3511, 0.1526, 0.3749], ["O", 0.8707, 0.7648, 0.1273], ["O", 0.6353, 0.1997, 0.533], ["La", 0.6891, 0.4412, 0.1284], ["O", 0.5651, 0.1041, 0.0553], ["O", 0.9191, 0.6824, 0.9111], ["O", 0.8988, 0.4523, 0.0926], ["O", 0.9101, 0.4243, 0.8203], ["La", 0.4244, 0.2585, 0.9763], ["O", 0.1064, 0.3056, 0.0876], ["O", 0.4238, 0.5656, 0.7544], ["La", 0.7166, 0.7421, 0.9794], ["O", 0.7468, 0.5359, 0.9528], ["O", 0.9871, 0.6456, 0.2869], ["La", 0.2905, 0.4356, 0.6604], ["O", 0.6768, 0.6522, 0.1637], ["O", 0.1256, 0.845, 0.9266], ["Nb", 0.4047, 0.6866, 0.8632], ["O", 0.8968, 0.0654, 0.4568], ["O", 0.6662, 0.257, 0.2459], ["O", 0.5283, 0.6035, 0.9619], ["La", 0.3425, 0.415, 0.2992], ["O", 0.123, 0.5333, 0.6618], ["O", 0.7916, 0.5074, 0.3106], ["O", 0.5282, 0.4799, 0.2628], ["O", 0.9556, 0.8601, 0.7344], ["La", 0.309, 0.9376, 0.9244], ["O", 0.8257, 0.1642, 0.7109], ["La", 0.9628, 0.4108, 0.6237], ["O", 0.1331, 0.2713, 0.6741], ["O", 0.0436, 0.1333, 0.8732], ["O", 0.266, 0.1308, 0.9718], ["O", 0.4832, 0.9608, 0.5999], ["La", 0.5837, 0.8914, 0.42], ["Nb", 0.8272, 0.6761, 0.2614], ["O", 0.0019, 0.1759, 0.2731], ["La", 0.9403, 0.8753, 0.5439], ["Nb", 0.7847, 0.1383, 0.5604], ["O", 0.2402, 0.7345, 0.2618], ["La", 0.9875, 0.3825, 0.265], ["O", 0.37, 0.841, 0.4315], ["La", 0.6237, 0.9015, 0.7321], ["La", 0.654, 0.3737, 0.4239], ["O", 0.3485, 0.4298, 0.0732], ["O", 0.2725, 0.0759, 0.7564], ["La", 0.9514, 0.954, 0.916], ["O", 0.4442, 0.2799, 0.4299], ["O", 0.6913, 0.6778, 0.77], ["O", 0.6471, 0.7379, 0.5433], ["O", 0.121, 0.7646, 0.5642], ["O", 0.8451, 0.0906, 0.0517], ["O", 0.4748, 0.822, 0.2269], ["Nb", 0.3259, 0.8719, 0.2753], ["O", 0.0919, 0.5468, 0.9655], ["O", 0.2749, 0.9232, 0.1193], ["O", 0.2244, 0.2449, 0.3247], ["La", 0.7232, 0.1462, 0.9135], ["Nb", 0.1751, 0.194, 0.8179], ["La", 0.1566, 0.1075, 0.1497], ["O", 0.6186, 0.3283, 0.9665], ["O", 0.1657, 0.4951, 0.1973], ["O", 0.7968, 0.7939, 0.3637], ["O", 0.0947, 0.9991, 0.5552], ["Nb", 0.912, 0.5222, 0.9442]]}, "structure_after_r2scan": {"lattice_angstrom": [[11.7, -0.114, -0.06], [-0.114, 11.49, -0.017], [-0.06, -0.017, 11.548]], "sites_fractional": [["La", 0.5932, 0.4656, 0.8072], ["O", 0.4723, 0.0521, 0.3507], ["La", 0.063, 0.1798, 0.4815], ["La", 0.0932, 0.7215, 0.7687], ["O", 0.5044, 0.8174, 0.8988], ["La", 0.2695, 0.9251, 0.589], ["La", 0.1375, 0.6159, 0.4437], ["O", 0.8917, 0.2327, 0.6028], ["O", 0.7382, 0.9431, 0.5713], ["O", 0.4493, 0.3258, 0.7608], ["O", 0.3151, 0.1354, 0.5425], ["O", 0.7523, 0.9214, 0.8991], ["O", 0.0323, 0.4128, 0.45], ["La", 0.1068, 0.7559, 0.1099], ["O", 0.4109, 0.2153, 0.2176], ["La", 0.4952, 0.1634, 0.6523], ["O", 0.0302, 0.9504, 0.1393], ["La", 0.8702, 0.0266, 0.2368], ["O", 0.4948, 0.0801, 0.8415], ["O", 0.8871, 0.6499, 0.5796], ["O", 0.6683, 0.0168, 0.2733], ["Nb", 0.5652, 0.1335, 0.2271], ["O", 0.308, 0.7897, 0.7742], ["Nb", 0.1966, 0.4409, 0.0353], ["La", 0.4768, 0.6454, 0.1421], ["O", 0.2953, 0.5059, 0.4676], ["O", 0.7051, 0.4741, 0.6116], ["Nb", 0.7307, 0.6365, 0.6002], ["O", 0.3154, 0.6693, 0.9928], ["O", 0.2521, 0.0204, 0.3343], ["O", 0.2315, 0.3492, 0.8856], ["Nb", 0.3514, 0.162, 0.3892], ["O", 0.89, 0.7309, 0.0997], ["O", 0.662, 0.2004, 0.4966], ["La", 0.6908, 0.4392, 0.1145], ["O", 0.5483, 0.1011, 0.0727], ["O", 0.9162, 0.6596, 0.8651], ["O", 0.8928, 0.4554, 0.0928], ["O", 0.94, 0.3994, 0.8335], ["La", 0.4203, 0.2556, 0.9681], ["O", 0.1182, 0.3125, 0.0876], ["O", 0.4191, 0.5684, 0.7509], ["La", 0.7285, 0.7273, 0.9585], ["O", 0.7534, 0.52, 0.9314], ["O", 0.9903, 0.6339, 0.2863], ["La", 0.288, 0.4306, 0.6554], ["O", 0.6829, 0.6531, 0.1491], ["O", 0.1261, 0.8467, 0.933], ["Nb", 0.4064, 0.6877, 0.8631], ["O", 0.8832, 0.0625, 0.4517], ["O", 0.66, 0.2681, 0.2441], ["O", 0.5372, 0.6, 0.9528], ["La", 0.3407, 0.4173, 0.2925], ["O", 0.1248, 0.5397, 0.6594], ["O", 0.7856, 0.5088, 0.3054], ["O", 0.5295, 0.4873, 0.2616], ["O", 0.9686, 0.874, 0.7356], ["La", 0.3275, 0.9524, 0.9231], ["O", 0.7026, 0.1174, 0.7197], ["La", 0.9573, 0.4302, 0.6323], ["O", 0.1399, 0.2767, 0.6767], ["O", 0.0256, 0.1443, 0.8619], ["O", 0.2512, 0.1355, 0.9746], ["O", 0.4948, 0.9654, 0.6022], ["La", 0.5846, 0.8862, 0.4223], ["Nb", 0.8372, 0.6704, 0.2467], ["O", 0.0006, 0.1843, 0.2747], ["La", 0.9455, 0.8737, 0.5418], ["Nb", 0.7772, 0.1201, 0.568], ["O", 0.2342, 0.7429, 0.276], ["La", 0.0006, 0.3925, 0.2523], ["O", 0.3759, 0.8437, 0.438], ["La", 0.6202, 0.9109, 0.7427], ["La", 0.6366, 0.4004, 0.4098], ["O", 0.3563, 0.4324, 0.0725], ["O", 0.2436, 0.0655, 0.7614], ["La", 0.957, 0.9615, 0.9215], ["O", 0.4494, 0.2956, 0.4401], ["O", 0.6749, 0.6941, 0.7398], ["O", 0.6413, 0.687, 0.4821], ["O", 0.1271, 0.7701, 0.5659], ["O", 0.8412, 0.0944, 0.0535], ["O", 0.476, 0.8244, 0.2344], ["Nb", 0.329, 0.8748, 0.2822], ["O", 0.0914, 0.5559, 0.9729], ["O", 0.2812, 0.9249, 0.1248], ["O", 0.2225, 0.2503, 0.3406], ["La", 0.6991, 0.1307, 0.9343], ["Nb", 0.1653, 0.1941, 0.8195], ["La", 0.1613, 0.1089, 0.1618], ["O", 0.6122, 0.3238, 0.9588], ["O", 0.1773, 0.5036, 0.1939], ["O", 0.8177, 0.8022, 0.3339], ["O", 0.0962, 0.0022, 0.5375], ["Nb", 0.9215, 0.5135, 0.9381]]}, "run_times": ["r²SCAN and HSE06 on the channel's crystal in our DFT code (4 atoms): 11 s on 16 vCPUs (Intel Xeon).", "melt, quench and vibrations of the glass with PET-MAD, 6 runs (95 atoms): 1,487 to 1,831 s each on 4 vCPUs (AMD EPYC, Intel Xeon).", "r²SCAN relaxation of the glass in our DFT code, 6 runs (95 atoms): 283 to 873 s each on 16 vCPUs (AMD EPYC, Intel Xeon).", "levels of the glass in our DFT code, once with HSE06 and twice with dielectric-dependent PBE0, 6 runs (95 atoms): 254 to 528 s each on 16 vCPUs (AMD EPYC, Intel Xeon).", "melt and quench of the insulator on the channel with PET-MAD, 10 runs (278 atoms): 680 to 1,361 s each on 16 vCPUs (AMD EPYC, Intel Xeon).", "r²SCAN relaxation of the stack in our DFT code, 10 runs (368 atoms): 489 to 1,665 s each on 16 vCPUs (Intel Xeon)."]}